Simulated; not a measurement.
{"subject": "A step of wet etching: the Zr–N bond of Zr(OH)₃–NH₂, attacked in water by HF, with 3 further water molecules", "context": "The cluster is a free molecule that stands for one site of the oxidised surface of a nitride of Zr, with no lattice to hold it. A metal starts with at most four neighbours here, fewer than it has in many solids, and so may react far more easily than its film. Its levels include its uptake of water, which is taken to be fast, so they aren't like for like with a nonmetal's. It can take up only the case's own few waters, which it shares with any second metal, so it may still have too few. The etchant is met in dilute HF. Clusters and etchants are crossed systematically, so this needn't be a workable etch, and one step's rate isn't a film's etch rate.", "cluster_smiles": "[OH][Zr:1]([OH])([OH])[NH2:2]", "etchant_smiles": "[FH:3]", "numbered_atoms": "1 is the centre, 2 leaves it, and 3 or an atom like it attacks. Protons on N, O, S and halogens are free to move, so the names are of the starting forms.", "total_charge": 0, "method": {"search": "A learned potential (OrbMol-v2), with a correction for the solvent that we fitted to DFT, searched at random for the complexes, intermediates and saddles, with protons passing directly or by way of the other molecules. It kept only paths on which the named etchant breaks the named bond, though a water may bind the centre too, and which leave the cluster's other bonds whole. So an attack by another of the molecules, on another bond or on a capping group may be faster. Most of that search ran on a quicker network that we taught to copy the potential, which then refined the lowest. A second search tried more of the waters on each metal, and other ways of sharing them and their protons, at the minima and saddles of the likelier paths, and a third did so again at those that then seemed to decide the barrier. DFT converged those that seemed clearly lower, and ωB97M-V chose among them. B3LYP-D4 binds each of a metal's ligands about 10 kJ/mol more weakly than ωB97M-V. That, and its liking for H₃O⁺, were then allowed for in choosing those forms, the paths and the side wells. All structures are closed shells, so no path by way of radicals, or of the solid's own electrons and holes, was searched.", "structures_and_vibrations": "B3LYP-D4 in PySCF, in a C-PCM continuum of water with SMD's radii (but at least 2 Å for metals), then converged the lowest candidates, followed each saddle downhill to both its ends by relaxations in short steps, and gave the vibrations, by differences of its forces. Its basis is def2-SVP on H to F, and def2-TZVP on heavier atoms without the main groups' f functions, with diffuse functions on N, chalcogens and halogens. Every structure, vibration and energy here is from DFT or beyond. ", "energies": "Final energies are single points by PySCF, in the def2-TZVPD basis with density fitting, in SMD's continuum of water at 25 °C, with SMD18's radii for Br and I and at least 2 Å for each metal. Elements past Kr have def2's scalar-relativistic core potentials, and there is no other relativity, no spin–orbit coupling and no counterpoise correction. The second continuum is C-PCM, with 1.2 times the van der Waals radii (1.32 Å for H, and at least 2.4 Å for metals) and no surface tensions. The values in a vacuum are on the same structures. There most ions with two or more negative charges don't bind their last electrons, which only the basis holds in. CCSD(T) is a composite estimate of its basis limit in a vacuum, with ωB97M-V's solvation energy added: Hartree–Fock in quadruple zeta, MP2's correlation extrapolated from triple and quadruple zeta (both by PySCF), and Psi4's DLPNO-CCSD(T) less its local MP2 in triple zeta, with its normal cut-offs, but for a tight one on pairs and looser ones on triples. The bases are jun-cc-pV(n+d)Z for H, B to F and Al to Cl, cc-pwCVnZ for the d block, and aug-cc-pwCVnZ less its highest diffuse shell for the heavier p block, with core potentials from Cu on. The d block's outer cores and the heavier p block's d shells are correlated, and other cores are frozen. On 14 small reactions of ours, the local approximation was 0.014 eV (0.6% of their mean size) from canonical CCSD(T) on average, and at most 0.04 eV (3%), and bound every complex a little too weakly.", "charges_and_bond_orders": "Charges, Wiberg's bond orders (both in intrinsic atomic orbitals) and frontier levels are ωB97M-V's in SMD. Atoms are numbered by their lines in that point's own structure, and angles are in degrees.", "free_energies": "A free energy adds to each method's energy the zero-point and thermal terms of a rigid rotor and harmonic oscillator, with Grimme's free-rotor entropy for soft modes, at 1 mol/L. Each state is the lowest arrangement that was found for it, with no symmetry number or entropy of conformers, so values are for one bond. Changes of conformer and of hydrogen bonds, the moves of protons away from an intermediate's centre or within the reactants' and products' complexes, and a metal's uptake of water are all taken to be fast.", "barriers_and_rates": "The barrier is the largest rise in free energy along the path, from the separate reactants, their complex, or any intermediate that is reached before that rise's top. B3LYP-D4, with estimated thermal terms, judges which minima off the path are so reached. But where such a minimum seemed deep enough to raise the barrier, and its way in lay within about 30 kJ/mol of that top, ωB97M-V at 25 °C settles it for all methods. Every method's barrier is along the path that is lowest by ωB97M-V, which needn't be its own lowest. Rates are Eyring's, with no tunnelling or recrossing. The continuum is that of pure water at 25 °C at every temperature, which is a rough stand-in for a hot or concentrated bath, and its own entropy is counted in the energy. Bringing molecules together costs a gas's entropy here, so a barrier from the separate reactants probably grows too fast with temperature, by roughly 15 kJ/mol in 100 K, and these rates give no reliable activation energy."}, "known_errors": "These calculations missed their check against measurements, in every method. On 31 measured rates of molecules in water, ωB97M-V's barriers are 13 kJ/mol (17%) off on average, which is over a hundredfold in rate. It orders 49 of 53 clearly different pairs of molecules' rates rightly, but its differences are about as far off as the measured ones are large. Against 19 etch rates of Si, Ge and their compounds, each taken as one site's barrier, it's 27 kJ/mol (30%) off, and orders only 16 of 21 clear pairs rightly, so it doesn't predict selectivities. Its 22 activation energies are 30 kJ/mol (51%) too low on average. No molecule tested an oxidation, fluoride's attack on Si, or any bond of Si or Ge but Si–O, and nothing tested HfO₂, ZrO₂, a low-k film or any III–V compound but AlN. For metals, ωB97M-V's barriers are 15 kJ/mol (29%) too low on average for eight exchanges on dissolved Al and Ga. Against nine etch rates of metals' oxides they are 44 (54%) too low, and order only 8 of 14 clear pairs rightly. In our own tests, three new searches in place of the one, with an earlier and less thorough way of following them up, moved 102 barriers by 4 kJ/mol (6%) on average, 13 of them by over 10, and by at most 26. Converging and vibrating the structures again in a triple-zeta basis on every atom moved 21 smaller cases' barriers by 1.2 kJ/mol (1.4%) on average, and by at most 4. The forces leave out the grid's response. Adding it, on a finer grid, moved 34 structures' free energies by 0.3 kJ/mol on average (0.4% of a typical barrier), and by at most 3.", "separate_reactants": {"about": "The zero of every level is the cluster alone at 1 mol/L, and the etchant together with its waters at 1 mol/L, each in the continuum. The cluster's form has NH₃(Zr) and O(Zr) in place of the named form's NH₂(Zr) and OH(Zr), since none was found that is clearly lower by ωB97M-V. Its metal has taken up no more water there, so the other levels include any that it then binds.", "cluster": {"centre": "Zr2", "centre's_charge": 1.72, "centre's_neighbours": [{"atoms": "Zr2–N1", "group": "NH₃, which leaves", "length_ang": 2.323, "bond_order": 0.39, "charge": -0.81, "hydrogen_bonds_accepted": 0}, {"atoms": "Zr2–O3", "group": "OH", "length_ang": 2.021, "bond_order": 0.81, "charge": -0.9, "hydrogen_bonds_accepted": 0, "angle_from_the_leaving_atom": 111}, {"atoms": "Zr2–O4", "group": "O", "length_ang": 1.826, "bond_order": 1.63, "charge": -0.95, "hydrogen_bonds_accepted": 0, "angle_from_the_leaving_atom": 104}, {"atoms": "Zr2–O5", "group": "OH", "length_ang": 2.02, "bond_order": 0.81, "charge": -0.9, "hydrogen_bonds_accepted": 0, "angle_from_the_leaving_atom": 111}], "highest_filled_eV": -10.44, "lowest_empty_eV": 0.612}, "etchant_with_its_waters": {"molecules": "HF + 3 H₂O", "highest_filled_eV": -11.694}}, "mechanism": "binding first: the metal takes a new group, beside its waters or in place of one, and the bond breaks afterwards", "lowest_path_found": [{"point": "the reactants' complex", "molecules": "ZrH₁₀NO₅⁺ + F⁻ + H₂O", "free_energy_at_25_C_kJ_per_mol": {"ωB97M-V": -111.8, "PBE0-D3(BJ)": -96.0, "r²SCAN-D4": -108.1, "LC-ωPBE-D3(BJ)": -111.6, "CCSD(T)": -87.8, "ωB97M-V in C-PCM": -140.3}, "energy_without_thermal_terms_by_ωB97M-V_kJ_per_mol": -166.7, "centre": "Zr2", "centre's_charge": 1.71, "centre's_neighbours": [{"atoms": "Zr2–N5", "group": "NH₃, which leaves", "length_ang": 2.387, "bond_order": 0.34, "charge": -0.81, "hydrogen_bonds_accepted": 0}, {"atoms": "Zr2–O1", "group": "OH", "length_ang": 2.003, "bond_order": 0.87, "charge": -0.85, "hydrogen_bonds_accepted": 0, "angle_from_the_leaving_atom": 161}, {"atoms": "Zr2–O3", "group": "OH", "length_ang": 2.001, "bond_order": 0.87, "charge": -0.85, "hydrogen_bonds_accepted": 0, "angle_from_the_leaving_atom": 95}, {"atoms": "Zr2–O4", "group": "OH", "length_ang": 1.998, "bond_order": 0.88, "charge": -0.85, "hydrogen_bonds_accepted": 0, "angle_from_the_leaving_atom": 85}, {"atoms": "Zr2–O8", "group": "OH₂", "length_ang": 2.287, "bond_order": 0.33, "charge": -0.73, "hydrogen_bonds_accepted": 0, "angle_from_the_leaving_atom": 79}, {"atoms": "Zr2–O9", "group": "OH₂", "length_ang": 2.256, "bond_order": 0.36, "charge": -0.74, "hydrogen_bonds_accepted": 0, "angle_from_the_leaving_atom": 77}]}, {"point": "saddle 1", "what": "Between the two ends of its descents, Zr2–F6 forms.", "unstable_mode_per_cm": "122i", "that_mode_mostly_changes": ["Zr2–F6"], "free_energy_at_25_C_kJ_per_mol": {"ωB97M-V": -73.5, "PBE0-D3(BJ)": -53.7, "r²SCAN-D4": -70.7, "LC-ωPBE-D3(BJ)": -69.8, "CCSD(T)": -48.2, "ωB97M-V in C-PCM": -98.7}, "energy_without_thermal_terms_by_ωB97M-V_kJ_per_mol": -137.9, "centre": "Zr2", "centre's_charge": 1.72, "centre's_neighbours": [{"atoms": "Zr2–N5", "group": "NH₃, which leaves", "length_ang": 2.356, "bond_order": 0.4, "charge": -0.78, "hydrogen_bonds_accepted": 0}, {"atoms": "Zr2–O1", "group": "OH", "length_ang": 2.014, "bond_order": 0.82, "charge": -0.88, "hydrogen_bonds_accepted": 0, "angle_from_the_leaving_atom": 94}, {"atoms": "Zr2–O3", "group": "OH", "length_ang": 2.009, "bond_order": 0.86, "charge": -0.85, "hydrogen_bonds_accepted": 0, "angle_from_the_leaving_atom": 79}, {"atoms": "Zr2–O4", "group": "OH", "length_ang": 2.013, "bond_order": 0.83, "charge": -0.87, "hydrogen_bonds_accepted": 0, "angle_from_the_leaving_atom": 97}, {"atoms": "Zr2–F6", "group": "F", "length_ang": 2.922, "bond_order": 0.1, "charge": -0.71, "hydrogen_bonds_accepted": 2, "angle_from_the_leaving_atom": 146}, {"atoms": "Zr2–O8", "group": "OH₂", "length_ang": 2.336, "bond_order": 0.3, "charge": -0.72, "hydrogen_bonds_accepted": 0, "angle_from_the_leaving_atom": 73}, {"atoms": "Zr2–O9", "group": "OH₂", "length_ang": 2.29, "bond_order": 0.34, "charge": -0.74, "hydrogen_bonds_accepted": 0, "angle_from_the_leaving_atom": 160}]}, {"point": "intermediate 1", "what": "an intermediate with the bond whole, and a new group other than water on the metal", "molecules": "ZrH₈NO₄F + 2 H₂O", "free_energy_at_25_C_kJ_per_mol": {"ωB97M-V": -147.4, "PBE0-D3(BJ)": -127.3, "r²SCAN-D4": -139.5, "LC-ωPBE-D3(BJ)": -144.6, "CCSD(T)": -127.3, "ωB97M-V in C-PCM": -182.8}, "energy_without_thermal_terms_by_ωB97M-V_kJ_per_mol": -200.4, "centre": "Zr2", "centre's_charge": 1.74, "centre's_neighbours": [{"atoms": "Zr2–N5", "group": "NH₃, which leaves", "length_ang": 2.407, "bond_order": 0.31, "charge": -0.81, "hydrogen_bonds_accepted": 0}, {"atoms": "Zr2–O1", "group": "OH", "length_ang": 2.019, "bond_order": 0.81, "charge": -0.89, "hydrogen_bonds_accepted": 0, "angle_from_the_leaving_atom": 88}, {"atoms": "Zr2–O3", "group": "OH", "length_ang": 2.0, "bond_order": 0.87, "charge": -0.86, "hydrogen_bonds_accepted": 0, "angle_from_the_leaving_atom": 85}, {"atoms": "Zr2–O4", "group": "OH", "length_ang": 2.057, "bond_order": 0.72, "charge": -0.85, "hydrogen_bonds_accepted": 1, "angle_from_the_leaving_atom": 172}, {"atoms": "Zr2–F6", "group": "F", "length_ang": 2.029, "bond_order": 0.6, "charge": -0.62, "hydrogen_bonds_accepted": 0, "angle_from_the_leaving_atom": 82}, {"atoms": "Zr2–O9", "group": "OH₂", "length_ang": 2.314, "bond_order": 0.3, "charge": -0.73, "hydrogen_bonds_accepted": 0, "angle_from_the_leaving_atom": 80}]}, {"point": "saddle 2", "what": "Between the two ends of its descents, Zr2–N5 breaks.", "unstable_mode_per_cm": "86i", "that_mode_mostly_changes": ["Zr2–N5"], "free_energy_at_25_C_kJ_per_mol": {"ωB97M-V": -97.7, "PBE0-D3(BJ)": -82.5, "r²SCAN-D4": -94.3, "LC-ωPBE-D3(BJ)": -93.7, "CCSD(T)": -75.1, "ωB97M-V in C-PCM": -121.8}, "energy_without_thermal_terms_by_ωB97M-V_kJ_per_mol": -151.0, "centre": "Zr2", "centre's_charge": 1.79, "centre's_neighbours": [{"atoms": "Zr2–N5", "group": "NH₃, which leaves", "length_ang": 3.143, "bond_order": 0.07, "charge": -0.84, "hydrogen_bonds_accepted": 1}, {"atoms": "Zr2–O1", "group": "OH₂", "length_ang": 2.275, "bond_order": 0.35, "charge": -0.74, "hydrogen_bonds_accepted": 0, "angle_from_the_leaving_atom": 91}, {"atoms": "Zr2–O3", "group": "OH", "length_ang": 2.055, "bond_order": 0.69, "charge": -0.88, "hydrogen_bonds_accepted": 1, "angle_from_the_leaving_atom": 73}, {"atoms": "Zr2–O4", "group": "OH", "length_ang": 1.978, "bond_order": 0.93, "charge": -0.83, "hydrogen_bonds_accepted": 0, "angle_from_the_leaving_atom": 172}, {"atoms": "Zr2–F6", "group": "F", "length_ang": 2.002, "bond_order": 0.65, "charge": -0.59, "hydrogen_bonds_accepted": 0, "angle_from_the_leaving_atom": 71}, {"atoms": "Zr2–O9", "group": "OH", "length_ang": 2.002, "bond_order": 0.85, "charge": -0.86, "hydrogen_bonds_accepted": 0, "angle_from_the_leaving_atom": 74}]}, {"point": "the products' complex", "molecules": "ZrH₆O₅F⁻ + NH₄⁺ + H₂O", "free_energy_at_25_C_kJ_per_mol": {"ωB97M-V": -136.6, "PBE0-D3(BJ)": -117.4, "r²SCAN-D4": -133.6, "LC-ωPBE-D3(BJ)": -134.3, "CCSD(T)": -114.1, "ωB97M-V in C-PCM": -169.4}, "energy_without_thermal_terms_by_ωB97M-V_kJ_per_mol": -192.2, "centre": "Zr2", "centre's_charge": 1.74, "centre's_neighbours": [{"atoms": "Zr2–N5", "group": "NH₄, which leaves", "length_ang": 4.062, "bond_order": 0, "charge": -0.62, "hydrogen_bonds_accepted": 0}, {"atoms": "Zr2–O1", "group": "OH", "length_ang": 2.11, "bond_order": 0.6, "charge": -0.9, "hydrogen_bonds_accepted": 1}, {"atoms": "Zr2–O3", "group": "OH", "length_ang": 2.123, "bond_order": 0.58, "charge": -0.9, "hydrogen_bonds_accepted": 1}, {"atoms": "Zr2–O4", "group": "OH", "length_ang": 2.048, "bond_order": 0.76, "charge": -0.91, "hydrogen_bonds_accepted": 0}, {"atoms": "Zr2–F6", "group": "F", "length_ang": 2.039, "bond_order": 0.59, "charge": -0.63, "hydrogen_bonds_accepted": 0}, {"atoms": "Zr2–O8", "group": "OH", "length_ang": 2.017, "bond_order": 0.83, "charge": -0.88, "hydrogen_bonds_accepted": 0}, {"atoms": "Zr2–O9", "group": "OH₂", "length_ang": 2.381, "bond_order": 0.26, "charge": -0.73, "hydrogen_bonds_accepted": 0}]}], "barrier": {"at_25_C_kJ_per_mol": {"ωB97M-V": 49.7, "PBE0-D3(BJ)": 44.8, "r²SCAN-D4": 45.2, "LC-ωPBE-D3(BJ)": 51.0, "CCSD(T)": 52.2, "ωB97M-V in C-PCM": 61.0}, "range_over_the_methods_kJ_per_mol": 16.2, "that_range_as_percent_of_ωB97M-V's_barrier": 33, "by_ωB97M-V_it_runs": "from intermediate 1 to saddle 2", "its_parts_by_ωB97M-V_kJ_per_mol": {"energy_in_a_vacuum": 52.0, "the_continuum": -2.6, "zero_point_energy": -0.4, "thermal_enthalpy": -1.7, "minus_T_times_entropy": 2.3}, "the_same_rise_by_the_structures'_B3LYP-D4_kJ_per_mol": 49.3}, "rates": [{"celsius": 25, "barrier_by_ωB97M-V_kJ_per_mol": 49.7, "log10_of_the_rate_per_second_with_1_mol_per_L_of_etchant": {"ωB97M-V": 4.1, "PBE0-D3(BJ)": 4.9, "r²SCAN-D4": 4.9, "LC-ωPBE-D3(BJ)": 3.9, "CCSD(T)": 3.6, "ωB97M-V in C-PCM": 2.1}}, {"celsius": 80, "barrier_by_ωB97M-V_kJ_per_mol": 50.1, "log10_of_the_rate_per_second_with_1_mol_per_L_of_etchant": {"ωB97M-V": 5.5, "PBE0-D3(BJ)": 6.2, "r²SCAN-D4": 6.1, "LC-ωPBE-D3(BJ)": 5.3, "CCSD(T)": 5.1, "ωB97M-V in C-PCM": 3.8}}], "net_reaction": {"about": "That bond's reaction with the neutral reagent, between separate molecules in the continuum with no explicit water, each at 1 mol/L but for water, which is pure. The form of [NH2][Zr]([OH])([OH])[OH] that is used has NH₃(Zr) and O(Zr) in place of the named form's NH₂(Zr) and OH(Zr), since none was found that is clearly lower by ωB97M-V. Against eight measured equilibria, ωB97M-V's net reactions are 28 kJ/mol (109%) too favourable for the four in which HF replaces a borate's OH, and 6 (47%) off on average for the rest. Against the NBS tables (Wagman et al., J. Phys. Chem. Ref. Data 11, Suppl. 2, 1982), ωB97M-V in SMD hydrates a lone HF 14 kJ/mol (43%) too weakly, and a water 4 kJ/mol (16%) too strongly, which by itself makes the side with HF too high.", "smiles": "F + [NH2][Zr]([OH])([OH])[OH] >> N + [OH][Zr]([OH])([OH])[F]", "free_energy_at_25_C_kJ_per_mol": {"ωB97M-V": -121.6, "PBE0-D3(BJ)": -114.5, "r²SCAN-D4": -119.2, "LC-ωPBE-D3(BJ)": -122.5, "CCSD(T)": -98.1, "ωB97M-V in C-PCM": -130.4}, "energy_without_thermal_terms_by_ωB97M-V_kJ_per_mol": -105.6}, "starts_in_the_search": 9553, "series": ["M(OH)₃–NH₂, in which what changes is the element M", "Zr(OH)₃–NH₂ with each etchant"], "structures_ang": {"the separate cluster": ["N -1.681 -0.225 0.005", "Zr 0.607 0.172 0.065", "O 1.585 -1.410 0.855", "O 0.767 1.619 1.166", "O 1.312 0.626 -1.773", "H -2.062 -0.425 0.936", "H -2.203 0.583 -0.354", "H 1.989 -1.422 1.735", "H -1.929 -1.023 -0.591", "H 1.614 1.505 -2.043"], "the reactants' complex": ["O -2.324 0.963 -1.552", "Zr -0.864 -0.327 -1.087", "O -1.874 -2.038 -0.851", "O -0.121 -0.676 -2.909", "N 1.202 -1.210 -0.282", "F 2.327 1.293 0.734", "O 0.799 0.710 2.707", "O -1.152 -0.139 1.173", "O 0.344 1.535 -0.683", "H -2.366 1.928 -1.574", "H -2.289 -2.434 -0.073", "H 0.615 -1.215 -3.226", "H 1.817 -0.481 0.110", "H 1.733 -1.692 -1.012", "H 1.195 1.511 -0.090", "H 1.461 0.988 2.006", "H 0.589 1.513 3.206", "H 1.046 -1.893 0.464", "H -0.432 0.209 1.791", "H -1.563 -0.893 1.623", "H -0.141 2.347 -0.475"], "saddle 1": ["O 0.745 -1.993 -0.091", "Zr 0.394 -0.160 0.665", "O 1.423 -0.166 2.391", "O -0.602 1.587 0.751", "N 2.465 0.706 -0.048", "F -2.301 -0.975 -0.119", "O -2.441 0.725 -2.004", "O 0.157 0.348 -1.602", "O -1.222 -1.015 2.044", "H 0.403 -2.397 -0.899", "H 2.362 -0.016 2.559", "H -1.227 1.940 0.103", "H 2.656 1.614 0.387", "H 3.248 0.096 0.207", "H -1.042 -1.893 2.417", "H -2.521 0.084 -1.235", "H -2.778 1.573 -1.677", "H 2.515 0.849 -1.060", "H -0.784 0.580 -1.855", "H 0.437 -0.352 -2.212", "H -1.886 -1.133 1.277"], "intermediate 1": ["O 0.968 -1.231 0.461", "Zr 0.112 0.504 1.040", "O 1.097 0.816 2.752", "O 1.203 1.678 -0.251", "N -1.416 -0.783 2.382", "F -1.344 1.903 1.242", "O 1.839 0.560 -2.605", "O -0.134 -1.293 -2.590", "O -1.407 -0.130 -0.586", "H 2.728 0.187 -2.518", "H 0.841 0.897 3.680", "H 1.072 2.633 -0.332", "H -0.952 -1.562 2.856", "H -2.174 -1.190 1.827", "H -2.020 0.552 -0.902", "H 1.651 0.998 -1.727", "H 0.621 -0.654 -2.685", "H 0.758 -1.774 -0.311", "H -1.013 -0.573 -1.394", "H -0.569 -1.316 -3.456", "H -1.862 -0.222 3.114"], "saddle 2": ["O -1.252 1.064 0.562", "Zr -0.692 -0.200 -1.244", "O 1.064 0.844 -1.024", "O -1.870 0.728 -2.533", "N 1.212 -1.988 0.505", "F 0.258 -1.497 -2.438", "O -0.472 -0.680 2.411", "O 0.644 3.013 0.473", "O -1.869 -1.577 -0.392", "H -1.043 0.525 1.378", "H 1.880 0.581 -1.472", "H -1.592 1.449 -3.117", "H 1.144 -2.875 1.011", "H 2.120 -1.585 0.748", "H -1.743 -2.090 0.418", "H 0.095 -1.118 1.724", "H 0.148 -0.338 3.072", "H -0.711 1.891 0.640", "H 0.433 3.779 -0.082", "H 0.973 2.315 -0.155", "H 1.274 -2.242 -0.485"], "the products' complex": ["O -1.333 0.646 -0.922", "Zr 0.668 0.257 -1.467", "O 0.326 -1.614 -0.525", "O 1.031 2.250 -1.768", "N -1.999 -0.050 1.581", "F 2.641 -0.249 -1.536", "O 0.536 -1.364 2.049", "O 0.292 -0.243 -3.385", "O 1.227 0.890 0.759", "H -1.685 1.524 -1.131", "H -0.536 -2.019 -0.699", "H 1.058 2.966 -1.119", "H -1.193 -0.572 1.972", "H -2.178 0.780 2.156", "H 1.141 0.149 1.411", "H 0.500 -1.637 1.076", "H -2.832 -0.647 1.596", "H -1.770 0.245 0.572", "H 0.926 -0.580 -4.033", "H 1.080 -2.015 2.515", "H 2.101 1.285 0.897"]}, "run_times": ["search by a learned potential (OrbMol-v2) plus a model of solvation, 7 runs (10 to 21 atoms): 28 to 1,442 s each on 16 vCPUs (AMD EPYC, Intel Xeon).", "convergence of saddles, with the descents to their ends, by B3LYP-D4 in C-PCM water, in PySCF, 3 runs (21 atoms): 411 to 598 s each on 8 vCPUs (AMD EPYC, Intel Xeon).", "relaxation of the lowest candidates by B3LYP-D4 in C-PCM water, in PySCF, 3 runs (21 atoms): 274 to 337 s each on 8 vCPUs (AMD EPYC).", "vibrations by B3LYP-D4 in C-PCM water, in PySCF, 5 runs (21 atoms): 401 to 577 s each on 16 vCPUs (AMD EPYC, Intel Xeon).", "def2-TZVPD single points in PySCF, in four functionals in SMD water, and in ωB97M-V also in C-PCM and a vacuum, 12 runs (2 to 21 atoms): 11 to 677 s each on 4 vCPUs (AMD EPYC, Intel Xeon).", "search by a learned potential (OrbMol-v2) plus a model of solvation, 4 runs (2 to 10 atoms): 11 to 240 s each on 4 vCPUs (AMD EPYC).", "relaxation of the lowest candidates by B3LYP-D4 in C-PCM water, in PySCF, 9 runs (2 to 11 atoms): 12 to 132 s each on 4 vCPUs (AMD EPYC, Intel Xeon).", "vibrations by B3LYP-D4 in C-PCM water, in PySCF, 6 runs (2 to 11 atoms): 7 to 144 s each on 4 vCPUs (AMD EPYC, Intel Xeon)."]}